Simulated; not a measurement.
{"formula": "YSc", "space_group": "Pmma", "property": "electric field gradients and quadrupole couplings", "method": {"name": "r²SCAN", "program": "dft", "known_error": "In our tests on 74 crystals, none a known magnet or with a U, 83 quadrupole couplings lay typically 10% from the measured ones, but small ones can be far off, and in four salts with nearly degenerate d orbitals Fe's Mössbauer splittings were mostly 1.6 to 3 times too large."}, "notes": ["The gradients are for atoms at rest. Vzz is the tensor's principal value of largest size. A coupling is the size of eQVzz/h, for the isotope's tabulated quadrupole moment Q (Stone, IAEA, INDC(NDS)-0833, 2021).", "The gradients are those of the magnetic state, whose order, uneven filling of the orbitals or slight distortion can give a site a gradient or an asymmetry that the structure's symmetry forbids. Where it makes a site's atoms differ, the largest is given. An NQR line leaves out the hyperfine field of that order, which would split it.", "The remaining notes are on the crystal's structure and ground state.", "r²SCAN can give a metal moments that are too large, or that the real one lacks, and can choose the wrong order."], "caution": "Some of these results are doubtful; see the notes after them.", "values": {"sites": {"Y": {"Vzz_1e21_V_per_m2": -0.91, "asymmetry": 0.46}, "Sc": {"Vzz_1e21_V_per_m2": -0.03}}}, "structure": {"cell": {"a": 5.593, "b": 3.48, "c": 6.005}, "sites": [["Y", "2e", 0.25, 0, 0.1746], ["Sc", "2f", 0.25, 0.5, 0.6598]], "relaxed_in": "r²SCAN", "starting_structure": "a calculated one from the Alexandria database"}, "ground_state": {"method": "r²SCAN", "program": "dft", "energy_above_hull_meV_per_atom": 30, "magnetic_order": "ferromagnetic"}, "notes_on_the_results": {"notes": ["At Y, a coarser mesh of k-points may change the gradient by up to a quarter, or by 0.04 × 10²¹ V/m² where it is small.", "At Sc the asymmetry comes out as 0.30, with Vzz along b (towards a neighbouring Sc), and 45Sc's coupling and highest NQR line as 0.173 and 0.037 MHz. Only Vzz is given as a value, and it shows only that the gradient is near zero, since in a metal so small a one may be mostly the k-mesh's noise.", "The remaining notes are on the crystal's structure and ground state.", "An estimate puts this formula's other structure higher. It rests on a stored DFT result in the DFT code's r²SCAN+rVV10, shifted by a fit to the scale of the DFT code's r²SCAN. Only the shift depends on a structure that a learned potential relaxed."]}, "run_times": {"this_property": ["r²SCAN single point with electric field gradients, 2 runs (4 atoms, spin-polarised): 56 s (3,366 k-points) and 1.7 min (8,372 k-points) on 16 vCPUs (AMD EPYC)."]}}